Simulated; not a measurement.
{"formula": "CaRuO4", "space_group": "I4_1/amd", "property": "magnetic ordering temperature, exchange couplings and magnons", "method": {"name": "r²SCAN linear response, with a classical Monte Carlo", "program": "The DFT code and UppASD 6.0.2"}, "notes": ["These values belong to the calculated collinear order, which may well not be the real one, and another order would have others.", "The spins are turned slightly, with all the electrons free to relax, and the energy is mapped on E = −Σ J e·e over pairs of unit vectors, so a positive J favours parallel spins.", "The model leaves out anisotropy, which can hold a collinear order against a small gain.", "The Curie–Weiss temperature is much rougher than an ordering temperature, and can have the wrong sign where couplings compete.", "A coupling's neighbours are the number of such pairs that an atom of its first site has, on average.", "With the same couplings, quantum spins S would have mean-field and Curie–Weiss temperatures (S + 1)/S times as large as these classical ones.", "The remaining notes are on the crystal's structure and ground state.", "r²SCAN can choose the wrong magnetic order, or give one to a crystal that really has none."], "caution": "Some of these results are doubtful; see the notes after them.", "structure": {"origin_choice": 2, "cell": {"a": 7.367, "c": 6.514}, "sites": [["Ca", "4a", 0, 0.75, 0.125], ["Ru", "4b", 0, 0.25, 0.375], ["O", "16h", 0, 0.0651, 0.2021]], "relaxed_in": "r²SCAN", "starting_structure": "a calculated one from the Alexandria database"}, "values": {"neel_temperature_K": 40, "mean_field_temperature_K": 78, "curie_weiss_temperature_K": -89, "model_keeps_the_order": false, "magnon_bandwidth_meV": null, "mean_spins_with_what_they_induce_μB": {"Ru": 1.9}, "chief_couplings": [{"pair": "Ru–Ru", "distance_Å": 4.03, "neighbours": 4, "spins": "opposed", "J_meV": -5.68}, {"pair": "Ru–Ru", "distance_Å": 6.12, "neighbours": 4, "spins": "opposed", "J_meV": 0.31}, {"pair": "Ru–Ru", "distance_Å": 6.14, "neighbours": 8, "spins": "parallel", "J_meV": -0.14}, {"pair": "Ru–Ru", "distance_Å": 6.51, "neighbours": 2, "spins": "parallel", "J_meV": -0.31}]}, "ground_state": {"method": "r²SCAN", "program": "dft", "energy_above_hull_meV_per_atom": 57, "magnetic_order": "antiferromagnetic"}, "notes_on_the_results": {"notes": ["In this calculation it is an insulator. The moment on O (0.21 μB) counts as induced, and not as a spin. Induced moments are by Hirshfeld's partitioning.", "All of one atom's couplings add up to: Ru +20.1 meV. In such a sum each counts as positive where it favours this order. The model fades them out between 7 and 14 Å, and each sum is of the faded ones, though the chief couplings are given whole. In the model, parallel spins lie 22 meV per spin above this order, with the structure held.", "Cooled in UppASD, the model ends in a spiral or canted state, 0.01 meV per spin below this order. That gain is 0.1% of the cooled state's energy. In that state the Ru–Ru pairs at 4.03 Å that are opposed in this order have a mean cosine of −0.97, and the Ru–Ru pairs at 6.12 Å that are opposed in this order have a mean cosine of −0.75.", "In a classical Monte Carlo (UppASD) the cooled state orders at 40 K, against 78 K in mean field. That state isn't the collinear order that was calculated, but is nearly level with it and has no net moment either, so its temperatures are taken for the crystal's.", "The response is on a k-mesh of 125 points, with a smearing of 0.05 eV.", "Moments on 4d and 5d elements, here Ru, often shrink when they're turned far, which this model leaves out.", "The remaining notes are on the crystal's structure and ground state.", "Another structure of this formula, one from OQMD in space group Pbcn, lies 53 meV per atom below the crystal.", "Without a U, the gap in r²SCAN of a compound with moments on an open d shell can be several times too narrow.", "The ground state leaves out spin–orbit coupling, which is strong on Ru, and can change or remove the moments, and with them the order and any gap."]}, "run_times": {"this_property": ["r²SCAN single point (12 atoms, 5×5×5 k-mesh, spin-polarised, light settings): 12 s on 4 vCPUs (AMD EPYC).", "r²SCAN single point with exchange couplings (12 atoms, 5×5×5 k-mesh, spin-polarised): 5.2 min on 4 vCPUs (Intel Xeon).", "UppASD, classical Heisenberg Monte Carlo temperature scan with the model's ground state and spin waves (2 spins and 120 couplings per cell, supercells of some thousands of spins): 2.6 min on 2 vCPUs (Intel Xeon).", "Together these used 27 vCPU-minutes."]}}